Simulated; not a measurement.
{"formula": "AuScTe2", "space_group": "Amm2", "property": "band gap", "method": {"name": "HSE06, without phonons or spin–orbit coupling, but for the values that name the coupling", "program": "dft", "known_error": "In our tests HSE06 closed several narrow gaps, of up to 0.3 eV, and an optical one of 0.75 eV. A zero can also be false where the real crystal has a lower symmetry."}, "notes": ["The calculation keeps the crystal's symmetry, so it could miss a gap that needs orbitals or charges to order, or atoms to pair."], "structure": {"cell": {"a": 3.979, "b": 3.917, "c": 12.857}, "sites": [["Au", "2a", 0, 0, 0], ["Sc", "2b", 0.5, 0, 0.1814], ["Te", "2a", 0, 0, 0.77], ["Te", "2b", 0.5, 0, 0.5055]], "relaxed_in": "r²SCAN+rVV10", "starting_structure": "a calculated one from the Alexandria database"}, "values": {"band_gap_eV": 0.0, "band_gap_with_spin_orbit_eV": 0.0}, "ground_state": {"method": "r²SCAN+rVV10", "program": "dft", "energy_above_hull_meV_per_atom": 82, "band_gap_eV": 0.0, "band_gap_with_spin_orbit_eV": 0.0, "magnetic_order": "none"}, "notes_on_the_results": {"notes": ["When HSE06 is made self-consistent with spin–orbit coupling, there is still no gap."]}, "run_times": {"this_property": ["HSE06 single point with band energies (4 atoms, 189 k-points, bands at 8 k-points): 17 s on 16 vCPUs (AMD EPYC).", "r²SCAN+SOC single point with band energies (4 atoms, 280 k-points, with a search for the band edges over many further k-points): 10 s on 16 vCPUs (AMD EPYC).", "HSE06+SOC single point with band energies (4 atoms, 189 k-points, bands at 4 k-points): 2.2 min on 16 vCPUs (AMD EPYC).", "r²SCAN single point, 2 runs (4 atoms): 6 s (120 k-points) and 29 s (2,160 k-points) on 4 vCPUs (AMD EPYC).", "r²SCAN single point with band energies (4 atoms, 450 k-points, bands at 352 k-points): 19 s on 4 vCPUs (AMD EPYC).", "Together these used 47 vCPU-minutes."]}}